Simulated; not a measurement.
{"formula": "Zr3O", "space_group": "R32", "property": "surface energy and work function", "of": {"face": "(0 0 0 1)", "terminations": ["O, with 3 Zr at 1.29 Å beneath it as cut", "3 Zr, with O at 1.29 Å beneath it as cut"]}, "method": {"name": "r²SCAN on a slab", "program": "dft", "known_error": "In our r²SCAN tests, work functions were 0.2 eV too low on average and up to 0.7 (37 faces of 16 crystals), and five elements' mean surface energies within 21% of measurement; compounds' are untested."}, "notes": ["The surface stress is rough: in our test on one face of a metal, it went from 0.8 to 1.9 N/m with the mesh and the thickness.", "The cut breaks 32.5 Zr–Zr (3.17 to 3.24 Å) and 10.8 Zr–O (2.27 Å) bonds per nm², for the two new faces together.", "The slab's two sides differ, so its energy and stress are their means, and any pair of numbers is in the order of the terminations.", "The slab is bare and stoichiometric. A learned potential (PET-OMat) chose its cut and starting positions, from which r²SCAN relaxed it, with its middle held. A reconstruction may have been missed, and no other thickness was tried."], "structure": {"cell": {"a": 5.654, "c": 31.167}, "sites": [["Zr", "9d", 0.3402, 0, 0], ["Zr", "9e", 0.3426, 0, 0.5], ["Zr", "18f", 0.0011, 0.6592, 0.0836], ["O", "6c", 0, 0, 0.2085], ["O", "6c", 0, 0, 0.3748]], "relaxed_in": "r²SCAN", "starting_structure": "a calculated one from the Materials Project", "slab": {"atoms": 16, "thickness_A": 10.4, "surface_cell": {"a": 5.65, "b": 5.65, "gamma": 120.0}}}, "values": {"mean_surface_energy_J_per_m2": 1.9, "work_function_eV": [3.91, 4.28], "mean_tensile_surface_stress_averaged_over_directions_N_per_m": 0.6, "outer_atoms_move_out_from_slab_middle_A": [{"O": -0.36}, {"Zr": -0.08}]}, "ground_state": {"method": "r²SCAN", "program": "dft", "energy_above_hull_meV_per_atom": 0, "magnetic_order": "none"}, "notes_on_the_results": {"notes": ["Another cut of this face gives 1.94 J/m², as the mean of its two sides."]}, "run_times": {"this_property": ["The learned potential PET-OMat, screening and relaxations of candidate slabs, 4 runs: from 70 s (at most 112 atoms, 1 face) to 4.8 min (at most 190 atoms, 1 face) on 16 vCPUs (AMD EPYC), summing to 12 min.", "r²SCAN relaxation in a fixed cell, 5 runs (cell with vacuum): from 43 s (16 atoms, 49 k-points, 6 steps) to 1.9 h (112 atoms, 14 k-points, 7 steps) on 16 vCPUs (AMD EPYC), summing to 3.1 h.", "r²SCAN single point, 7 runs: from 9 s (16 atoms, 100 k-points, cell with vacuum) to 14 min (80 atoms, 30 k-points, cell with vacuum) on 16 vCPUs (AMD EPYC), summing to 29 min.", "r²SCAN single point (112 atoms, 20 k-points, cell with vacuum): 13 min on 32 vCPUs (AMD EPYC).", "Together these used 67 vCPU-hours.", "These runs were for 5 cuts of its faces together."]}}